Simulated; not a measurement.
{"guest": "Mo", "face": "RhAl(110)", "about": "Mo in place of Rh, from the face inwards. That bears on whether it gathers at the face of a growing film of RhAl, or is buried in it. The face was cut from the crystal with a = 2.99 Å, with Al and Rh outermost.", "method": "Plane-wave PAW DFT in VASP 6.6.1, with its usual datasets at 450 eV. rev-vdW-DF2 made the structures, from the proposals of the learned potential PET-MAD. RPBE, BEEF-vdW and r²SCAN+rVV10 are single points on those, with all lengths scaled to each one's own lattice. The face is an ideal one, in a small cell with no other defect, and energies are electronic unless they say otherwise. The slab is Al36Rh36, 10.7 Å thick with its lowest 24 atoms held, in a cell of 0.76 nm² by 24.1 Å. Its k-mesh is 3×3 for structures and 4×4 shifted for energies, which are extrapolated from a Gaussian smearing of 0.2 eV, and have a dipole correction. The slab's runs have no spin, and each state was tested for a magnet from one start in rev-vdW-DF2. Against rev-vdW-DF2's, lengths are +1.1% in RPBE, +0.7% in BEEF-vdW, -0.5% in r²SCAN+rVV10. The guest is counted from solid Mo, and the atom that it replaces from solid Rh, which needn't be in equilibrium with this compound.", "search": "One Rh atom was replaced in each of 3 of its planes. At each site, PET-MAD relaxed 32 starts up to 1.5 Å off the site, and DFT the lowest one or two that stayed within 2.4 Å of it and left the other atoms on theirs. Any structure in which whole planes of the film had slid was set aside, even if lower, since these values are for the unfaulted film. The guest may be lower between the atoms, on top of the face, or where a neighbour has filled the site, none of which is sought here, and nor is any barrier.", "known_errors": ["Our check against measurements, mostly quoted ones, had only lone atoms in pure metals, with no halogen and only two on a lattice site. It added the interstitials' zero-point energies. For the deepest H's energy against the enthalpy of solution in the bulk, in 14 cases (H), rev-vdW-DF2 was off by a mean 0.11 eV (24% of their mean size), and by 21% in the changes between them, which met our mark. The first figure is 42% in RPBE, 52% in BEEF-vdW and 23% in r²SCAN+rVV10. For the face's state against the deepest, beside the enthalpy of segregation, in 15 cases (C, S, Si and H), rev-vdW-DF2 was off by a mean 0.29 eV (23% of their mean size), and by 56% in the changes between them, which missed our mark. The first figure is 25% in RPBE, 25% in BEEF-vdW and 30% in r²SCAN+rVV10. Those on a lattice site were off by 0.70 eV (50%) and 0.75 eV (79%), against measurements that we had marked beforehand as weak.", "In random samples, the differences between a case's states and tops moved by a mean 0.01 eV (1% of their mean size) and at most 0.10 eV, in 174 cases, with two more k-points each way in rev-vdW-DF2. Lone atoms' formation energies then moved by a mean 0.01 eV (1% of their mean size) and at most 0.14 eV, in 171 cases. The Bader charges' grid wasn't tested.", "Our DFT code, a second code with its own datasets, differed on the energies between states and tops by a mean 0.02 eV (1% of their mean size) and at most 0.14 eV, in 122 cases, and in r²SCAN+rVV10 by a mean 0.02 eV (1% of their mean size) and at most 0.15 eV, in 122 cases. It didn't repeat the formation energies.", "On lattice sites, a larger slab moved those differences in rev-vdW-DF2 by a mean 0.11 eV (13% of their mean size) and at most 0.53 eV, in 18 cases, and the formation energies by a mean 0.09 eV (5% of their mean size) and at most 0.59 eV, in 20 cases.", "Between the atoms, a larger slab moved those differences in rev-vdW-DF2 by a mean 0.08 eV (4% of their mean size) and at most 0.37 eV, in 9 cases, and the formation energies by a mean 0.05 eV (4% of their mean size) and at most 0.20 eV, in 9 cases.", "With three times the starts, on the same potential, 1 of 119 states and 1 of 15 tops were new or over 0.05 eV lower."], "sites": [{"site_under_the_outermost_atoms_Å": 0.2, "the_guest_lies": "in the site", "formation_energy_eV": {"rev-vdW-DF2": 2.8, "RPBE": 2.75, "BEEF-vdW": 2.79, "r²SCAN+rVV10": 2.92, "range": "0.17 eV, 6% of their mean size", "signs": "agree"}, "energy_over_that_at_4.3_Å_eV": {"rev-vdW-DF2": 0.13, "RPBE": 0.17, "BEEF-vdW": 0.24, "r²SCAN+rVV10": 0.06, "range": "0.18 eV, 120% of their mean size", "signs": "agree"}, "in_rev-vdW-DF2": {"move_off_the_site_Å": 0.23, "height_over_the_clean_face's_outermost_atoms_Å": 0.04, "nearest_neighbours_Å": {"Al": [2.64, 2.64, 2.65, 2.65, 2.68, 2.68], "Rh": [2.95, 2.96, 3.1, 3.1]}, "bader_charge_e": -0.91, "largest_move_of_a_film_atom_Å": 0.07, "it_and_its_neighbours_Å": "Mo 0.00 0.00 0.04; Al 1.53 2.15 0.01; Al -1.53 -2.15 0.01; Al -2.55 0.70 0.02; Al 2.55 -0.70 0.02; Al -0.49 1.39 -2.19; Al 0.49 -1.39 -2.19; Rh -0.99 2.77 -0.20; Rh 0.99 -2.78 -0.20; Rh 1.97 0.69 -2.25; Rh -1.97 -0.70 -2.25"}}, {"site_under_the_outermost_atoms_Å": 2.3, "the_guest_lies": "in the site", "formation_energy_eV": {"rev-vdW-DF2": 2.93, "RPBE": 2.86, "BEEF-vdW": 2.83, "r²SCAN+rVV10": 3.15, "range": "0.32 eV, 11% of their mean size", "signs": "agree"}, "energy_over_that_at_4.3_Å_eV": {"rev-vdW-DF2": 0.25, "RPBE": 0.27, "BEEF-vdW": 0.29, "r²SCAN+rVV10": 0.28, "range": "0.04 eV, 15% of their mean size", "signs": "agree"}, "in_rev-vdW-DF2": {"move_off_the_site_Å": 0.16, "height_over_the_clean_face's_outermost_atoms_Å": -2.09, "nearest_neighbours_Å": {"Al": [2.62, 2.62, 2.63, 2.63, 2.64, 2.64, 2.69, 2.69], "Rh": [2.89, 2.89, 3.01, 3.01, 3.09, 3.09]}, "bader_charge_e": -1.12, "largest_move_of_a_film_atom_Å": 0.12, "it_and_its_neighbours_Å": "Mo 0.00 0.00 -2.09; Al -1.51 -2.14 -2.19; Al 1.51 2.14 -2.19; Al 2.52 -0.71 -2.19; Al -2.52 0.71 -2.19; Al 0.49 -1.39 -4.28; Al -0.49 1.39 -4.28; Al 0.52 -1.45 0.11; Al -0.52 1.45 0.11; Rh -2.02 -0.72 -0.15; Rh 2.02 0.72 -0.15; Rh 1.01 -2.83 -2.24; Rh -1.01 2.83 -2.24; Rh -2.00 -0.71 -4.34; Rh 2.01 0.71 -4.34"}}, {"site_under_the_outermost_atoms_Å": 4.3, "the_guest_lies": "in the site", "formation_energy_eV": {"rev-vdW-DF2": 2.68, "RPBE": 2.58, "BEEF-vdW": 2.55, "r²SCAN+rVV10": 2.86, "range": "0.31 eV, 12% of their mean size", "signs": "agree"}, "in_rev-vdW-DF2": {"move_off_the_site_Å": 0.04, "height_over_the_clean_face's_outermost_atoms_Å": -4.3, "nearest_neighbours_Å": {"Al": [2.59, 2.59, 2.59, 2.59, 2.6, 2.6, 2.61, 2.61], "Rh": [3.01, 3.01, 3.01, 3.01, 3.05, 3.05]}, "bader_charge_e": -1.55, "largest_move_of_a_film_atom_Å": 0.08, "it_and_its_neighbours_Å": "Mo 0.00 0.00 -4.30; Al -1.50 -2.12 -4.31; Al -2.50 0.70 -4.30; Al 2.50 -0.70 -4.30; Al 1.50 2.12 -4.31; Al 0.50 -1.40 -6.43; Al -0.50 1.40 -6.43; Al 0.49 -1.40 -2.15; Al -0.50 1.40 -2.15; Rh 1.00 -2.84 -4.32; Rh -2.04 -0.72 -2.20; Rh 2.04 0.72 -2.20; Rh -1.00 2.84 -4.32; Rh 2.03 0.72 -6.46; Rh -2.03 -0.72 -6.46"}}], "run_times": ["rev-vdW-DF2 single points on a crystal at several volumes in VASP, 3 runs (1 to 2 atoms): 353 to 419 s each on 16 vCPUs (AMD EPYC).", "RPBE single points on a crystal at several volumes in VASP, 3 runs (1 to 2 atoms): 25 to 28 s each on 16 vCPUs (AMD EPYC, Intel Xeon).", "BEEF-vdW single points on a crystal at several volumes in VASP, 3 runs (1 to 2 atoms): 242 to 420 s each on 16 vCPUs (AMD EPYC, Intel Xeon).", "r²SCAN+rVV10 single points on a crystal at several volumes in VASP, 3 runs (1 to 2 atoms): 82 to 111 s each on 16 vCPUs (AMD EPYC).", "a search with the learned potential PET-MAD, 4 runs (72 atoms): 42 to 67 s each on 16 vCPUs (AMD EPYC).", "rev-vdW-DF2 relaxation of a slab in VASP, with the learned potential PET-MAD choosing the steps, 5 runs (72 atoms): 675 to 1,335 s each on 16 vCPUs (AMD EPYC).", "rev-vdW-DF2 single point on a slab in VASP, with Bader's charges by critic2, 4 runs (72 atoms): 408 to 725 s each on 16 vCPUs (AMD EPYC, Intel Xeon).", "RPBE, BEEF-vdW and r²SCAN+rVV10 single points on a slab in VASP, 4 runs (72 atoms): 2,881 to 5,564 s each on 16 vCPUs (AMD EPYC, Intel Xeon).", "rev-vdW-DF2 test for spin in VASP, 4 runs (72 atoms): 2,729 to 9,857 s each on 16 vCPUs (AMD EPYC)."]}